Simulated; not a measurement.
{"formula": "TiNbMnCo", "space_group": "P4mm", "property": "electric field gradients and quadrupole couplings", "method": {"name": "r²SCAN", "program": "dft", "known_error": "In our tests on 74 crystals, none a known magnet or with a U, 83 quadrupole couplings lay typically 10% from the measured ones, but small ones can be far off, and in four salts with nearly degenerate d orbitals Fe's Mössbauer splittings were mostly 1.6 to 3 times too large."}, "notes": ["The gradients are for atoms at rest. Vzz is the tensor's principal value of largest size. A coupling is the size of eQVzz/h, for the isotope's tabulated quadrupole moment Q (Stone, IAEA, INDC(NDS)-0833, 2021).", "The gradients are those of the magnetic state, whose order, uneven filling of the orbitals or slight distortion can give a site a gradient or an asymmetry that the structure's symmetry forbids. Where it makes a site's atoms differ, the largest is given. An NQR line leaves out the hyperfine field of that order, which would split it.", "The remaining notes are on the crystal's structure and ground state.", "r²SCAN puts the magnetic metals Cr, Fe and Co too low in energy beside many of their compounds, so one that has been made can seem unstable, most of all where that element is among its competing phases.", "r²SCAN can give a metal moments that are too large, or that the real one lacks, and can choose the wrong order."], "caution": "Some of these results are doubtful; see the notes after them.", "values": {"sites": {"Ti": {"Vzz_1e21_V_per_m2": 0.19, "asymmetry": 0.0, "isotope": "49Ti", "quadrupole_coupling_size_MHz": 1.13, "highest_NQR_line_MHz": 0.241}, "Nb": {"Vzz_1e21_V_per_m2": 2.48, "asymmetry": 0.0, "Vzz_axis": "along c", "isotope": "93Nb", "quadrupole_coupling_size_MHz": 19.2, "highest_NQR_line_MHz": 3.19}, "Mn": {"Vzz_1e21_V_per_m2": 0.63, "asymmetry": 0.0, "isotope": "55Mn", "quadrupole_coupling_size_MHz": 5.04, "highest_NQR_line_MHz": 1.51}, "Co": {"Vzz_1e21_V_per_m2": -1.04, "asymmetry": 0.0, "isotope": "59Co", "quadrupole_coupling_size_MHz": 10.5, "highest_NQR_line_MHz": 2.26}}}, "structure": {"cell": {"a": 3.03, "c": 5.995}, "sites": [["Ti", "1a", 0, 0, 0], ["Nb", "1a", 0, 0, 0.4903], ["Mn", "1b", 0.5, 0.5, 0.2445], ["Co", "1b", 0.5, 0.5, 0.7528]], "relaxed_in": "r²SCAN", "starting_structure": "a calculated one from the Alexandria database"}, "ground_state": {"method": "r²SCAN", "program": "dft", "energy_above_hull_meV_per_atom": 70, "magnetic_order": "ferromagnetic"}, "notes_on_the_results": {"notes": ["By Löwdin's projections, Nb's d orbitals hold 4.45 electrons, and dxy + dx²−y² − (dxz + dyz)/2 − dz² is +0.02, with z along the axis of Vzz. These counts move charge from anions to cations, so they compare only between sites with like neighbours, and to about 0.03 electron. A positive imbalance makes Vzz more positive, but uneven p orbitals, which aren't counted, often outweigh it.", "At Ti, Mn and Co, a coarser mesh of k-points may change the gradient by up to a quarter, or by 0.04 × 10²¹ V/m² where it is small."]}, "run_times": {"this_property": ["r²SCAN single point with electric field gradients, 2 runs (4 atoms, spin-polarised): 53 s (7,056 k-points) and 3.2 min (17,576 k-points) on 16 vCPUs.", "r²SCAN single point (4 atoms, 3,872 k-points, spin-polarised): 4.4 min on 4 vCPUs (Intel Xeon).", "Together these used 83 vCPU-minutes."]}}